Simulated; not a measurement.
{"formula": "LaY2S3", "space_group": "P-3m1", "property": "relaxed structure and formation energy", "method": {"name": "r²SCAN", "program": "dft", "known_error": "On compounds other than oxides and halides in our tests, it missed measured formation enthalpies by 0.06 eV per atom and volumes by 1.6% on average. Its competing phases and elements may have used one too. Put on one zero, their energies agreed within 0.13 meV per atom in nine of ten, but about one magnetic run in fifty ended in another state."}, "notes": ["A learned potential took the relaxation's first steps, and DFT finished it. No distortion of lower symmetry was looked for, except any that an order of spins or orbitals brings, so the crystal may be unstable against one.", "The hull is built from a list of measured and predicted phases of these elements, in the same method. Most of those were relaxed by a learned potential and then loosely by DFT, which in a few left the potential's cell as it was.", "In our tests the cohesive energies of 22 transition metals missed by 0.4 eV per atom on average, and a compound carries its elements' errors in proportion.", "The states at the Fermi level are averaged over about 0.1 eV.", "A label such as S1 counts that element's sites, in the structure's order.", "The formation energy is relative to double hcp La, hcp Y (ferromagnetic in r²SCAN, unlike the real metal; the moments lower that metal by about 40 meV per Y atom) and orthorhombic S₈.", "Our list of phases has no other structure of this formula, so none was compared."], "structure": {"cell": {"a": 3.961, "c": 9.943}, "sites": [["La", "1a", 0, 0, 0], ["Y", "2d", "1/3", "2/3", 0.3375], ["S", "1b", 0, 0, 0.5], ["S", "2d", "1/3", "2/3", 0.8146]], "relaxed_in": "r²SCAN", "before_relaxation": {"source": "a calculated one from the Open Quantum Materials Database", "space_group": "P-3m1", "cell": {"a": 3.967, "c": 9.892}, "sites": [["La", "1a", 0, 0, 0], ["Y", "2d", "1/3", "2/3", 0.3376], ["S", "1b", 0, 0, 0.5], ["S", "2d", "1/3", "2/3", 0.8168]]}}, "values": {"formation_energy_eV_per_atom": -2.325, "energy_above_hull_meV_per_atom": 0, "cohesive_energy_eV_per_atom": 5.83, "band_gap_eV": 0.0, "states_at_fermi_level_per_eV_per_atom": 0.48, "unenhanced_sommerfeld_coefficient_mJ_per_K2_per_mol_of_atoms": 1.13, "density_g_per_cm3": 5.08, "volume_Å3_per_atom": 22.51, "magnetic_order": "none", "dimensions_of_bonding": 3, "is_polar": false, "nearest_neighbours_Å": {"Y–S": 2.74, "La–S": 2.94}, "neighbours": {"La": "6 S at 2.94 Å and 6 La at 3.96 Å [LaS₆ octahedron, angles 85 to 95°]", "Y": "6 S (3 at 2.74 and 3 at 2.80 Å) [YS₆ octahedron]", "S1": "6 Y at 2.80 Å", "S2": "3 Y at 2.74 Å and 3 La at 2.94 Å"}, "shortest_distances_of_other_pairs_Å": {"Y–Y": 3.96}, "lowest_mixture_of_other_formulas": [{"formula": "LaYS2", "space_group": "R-3m", "share_of_atoms": 0.667, "formation_energy_eV_per_atom": -2.354, "structure_is_by_analogy": true}, {"formula": "YS", "space_group": "Fm-3m", "share_of_atoms": 0.333, "formation_energy_eV_per_atom": -2.264, "structure_is_from": "the Materials Project"}], "energy_above_that_mixture_meV_per_atom": -1}, "notes_on_the_results": {"notes": ["Through its 6 S, La shares edges with 6 La and 6 Y, and corners with 6 Y. Through its 6 S, Y shares edges with 3 La and 9 Y, and corners with 3 La and 3 Y (Y–S–Y 180°).", "The relaxed crystal is itself among the listed phases, one from OQMD.", "No lower state came from starting with parallel or opposed spins."]}, "run_times": {"relaxation_and_ground_state": ["The learned potential PET-MAD, first guess at the structure, which DFT may not use (6 atoms): 11 s on 4 vCPUs (Intel Xeon).", "r²SCAN single point, 9 runs: from 7 s (6 atoms, 72 k-points, spin-polarised) to 21 s (12 atoms, 150 k-points, spin-polarised, light settings) on 4 vCPUs (AMD EPYC), summing to 98 s.", "r²SCAN single point, 2 runs (12 atoms, 200 k-points, spin-polarised, light settings): 12 to 14 s each on 16 vCPUs (AMD EPYC).", "r²SCAN relaxation (6 atoms, 400 k-points, 5 steps): 15 s on 4 vCPUs (AMD EPYC).", "r²SCAN single point with band energies (6 atoms, 400 k-points, bands at 235 k-points): 18 s on 4 vCPUs (AMD EPYC).", "Together these used 16 vCPU-minutes."]}}